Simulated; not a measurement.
{"formula": "LaYGaSn", "space_group": "Amm2", "property": "Bader charges", "method": {"name": "r²SCAN, with Bader's analysis of the density", "program": "our DFT code", "known_error": "In our tests on over 100 crystals, our DFT code's and VASP's mean charges of an element differed by 0.01 e in the median, and by about 0.3 e at most, in perchlorates, where our DFT code's match a calculation with all the electrons."}, "notes": ["A Bader charge is not an oxidation state: in a salt it's usually smaller, and in an alloy it also counts how the atoms share the space.", "Our own script averages the atoms' charges, and gives any maximum of the density on a bond between two like atoms of a non-metal or metalloid to those atoms.", "Electrons between the atoms, as in an electride, count as an atom's unless the density has a maximum there.", "The values leave out spin–orbit coupling."], "caution": "The crystal's structure or ground state is in some doubt; see the notes after the results.", "values": {"mean_charges_e": {"La": 1.29, "Y": 1.52, "Ga": -1.24, "Sn": -1.57}, "mean_basin_volumes_Å3": {"La": 25.7, "Y": 19.7, "Ga": 29.8, "Sn": 37.1}}, "structure": {"cell": {"a": 4.236, "b": 4.585, "c": 11.562}, "sites": [["La", "2a", 0, 0, 0], ["Y", "2b", 0.5, 0, 0.2813], ["Ga", "2b", 0.5, 0, 0.5609], ["Sn", "2a", 0, 0, 0.7168]], "relaxed_in": "r²SCAN", "starting_structure": "a calculated one from the Alexandria database"}, "ground_state": {"method": "r²SCAN", "program": "our DFT code", "energy_above_hull_meV_per_atom": 69, "magnetic_order": "antiferromagnetic", "kind_of_order_is_decided_in_this_method": false}, "notes_on_the_results": {"notes": ["The remaining notes are on the crystal's structure and ground state.", "The magnetic order is undecided, since the lowest states are too close to rank with confidence. Only some starts reach its moments, and DFT often gives such a metal moments that the real one lacks, so this one's may not be real."]}, "run_times": {"this_property": ["Our DFT code, r²SCAN single point with Bader charges (8 atoms, 880 k-points, spin-polarised): 80 s on 16 vCPUs (AMD EPYC)."]}}